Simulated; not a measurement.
{"formula": "C13H15N3O2S", "space_group": "P-1", "property": "refractive index and optical absorption", "method": {"name": "r²SCAN+rVV10 by independent particles, moved to HSE06's gap, without excitons, local fields, phonons or spin–orbit coupling", "program": "dft", "known_error": "In our tests on three crystals of molecules or rare-gas atoms the refractive index was 6 to 9% too high, partly because their relaxed cells are denser than the measured ones."}, "notes": ["Local fields, which are strong in a molecule or a molecular ion, would lower the index most along its bonds, and can halve the birefringence, though they hardly changed a carbonate's.", "The onsets rest on HSE06's gap, which is too narrow in such crystals, and leave out excitons, which lower a real edge and so take back much of that error, or reverse it. In our two tests, that gap lay 0.3 and 0.4 eV above the measured edge of absorption.", "Coordinates of k are in the reciprocal axes of the conventional cell.", "The remaining notes are on the crystal's structure and ground state.", "In a crystal of molecules, the gap in r²SCAN+rVV10 was typically 35 to 45% narrower than by G₀W₀ in our tests."], "structure": {"cell": {"a": 5.724, "b": 8.92, "c": 12.37, "alpha": 92.4, "beta": 94.03, "gamma": 89.85}, "sites": [["C", "2i", 0.037, 0.3895, 0.2346], ["C", "2i", 0.061, 0.7658, 0.9277], ["C", "2i", 0.0718, 0.76, 0.2658], ["C", "2i", 0.0847, 0.9313, 0.2836], ["C", "2i", 0.1125, 0.71, 0.8247], ["C", "2i", 0.1477, 0.2791, 0.0309], ["C", "2i", 0.2142, 0.6519, 0.4431], ["C", "2i", 0.2314, 0.8675, 0.9921], ["C", "2i", 0.2402, 0.4357, 0.1904], ["C", "2i", 0.2972, 0.3805, 0.0886], ["C", "2i", 0.3085, 0.7793, 0.5214], ["C", "2i", 0.3124, 0.9909, 0.2638], ["C", "2i", 0.4464, 0.1897, 0.4896], ["H", "2i", -0.0093, 0.4335, 0.3132], ["H", "2i", 0.0505, 0.0177, 0.77], ["H", "2i", 0.0262, 0.6423, 0.4518], ["H", "2i", 0.0442, 0.9658, 0.366], ["H", "2i", 0.1018, 0.2765, 0.7149], ["H", "2i", 0.09, 0.7305, 0.1804], ["H", "2i", 0.1442, 0.944, 0.0473], ["H", "2i", 0.1951, 0.2359, 0.9521], ["H", "2i", 0.2108, 0.8831, 0.5091], ["H", "2i", 0.2728, 0.7453, 0.7916], ["H", "2i", 0.2884, 0.7485, 0.6048], ["H", "2i", 0.2997, 0.5476, 0.4655], ["H", "2i", 0.332, 0.9331, 0.9391], ["H", "2i", 0.3568, 0.8023, 0.0418], ["H", "2i", 0.4566, 0.4163, 0.0552], ["O", "2i", 0.424, 0.5027, 0.6567], ["O", "2i", 0.4699, 0.3454, 0.8175], ["N", "2i", 0.2522, 0.1636, 0.5007], ["N", "2i", 0.2517, 0.6792, 0.3298], ["N", "2i", 0.4967, 0.0343, 0.2491], ["S", "2i", 0.4251, 0.569, 0.2625]], "relaxed_in": "r²SCAN+rVV10", "starting_structure": "a measured one from the Crystallography Open Database"}, "values": {"refractive_index_at_long_wavelengths": 1.71, "electronic_permittivity": 2.91, "refractive_index_at_589_nm": 1.74, "refractive_index_at_589_nm_by_polarisation": {"at 36° from b": 1.58, "at 25° from c": 1.75, "at 27° from a": 1.87}, "birefringence_at_long_wavelengths": 0.263, "birefringence_at_589_nm": 0.29, "abbe_number": 34, "onset_of_direct_absorption_at_1_per_μm_eV": 5.29, "onset_above_band_gap_eV": 0.04, "onset_of_direct_absorption_at_10_per_μm_eV": 5.3, "direct_absorption_at_589_nm_per_μm": 0, "efficiency_of_an_ideal_solar_cell_0.5_μm_thick_by_direct_absorption_percent": 0.0}, "ground_state": {"method": "r²SCAN+rVV10", "program": "dft", "energy_above_hull_meV_per_atom": 246, "magnetic_order": "none"}, "notes_on_the_results": {"notes": ["Every transition is moved up by 0.85 eV, which makes the least direct gap 5.29 eV, as in HSE06. The band gap in HSE06 is 5.24 eV, and without phonons nothing is absorbed between the two.", "The transition across r²SCAN+rVV10's least direct gap, at a point near k = (−0.43, 0.32, 0.16), is weak: its Kane energy 2|p|²/m is 0.92 eV, as a mean over polarisations. The first transition at that point whose mean Kane energy is 1 eV or more lies 0.12 eV higher. But absorption is strong just above that gap, so the transition across the least direct gap doesn't describe the edge.", "Some polarisation reaches 1 per μm at 5.29 eV, and at 5.70 eV all of them do, a spread of 0.41 eV. The first polarisation lies at 48° from b and the last at 37° from b, 86° apart.", "Up to 12 eV, the mean ε₂, smoothed by 0.1 eV, has peaks of 2.9 at 5.4 eV, 3.9 at 5.9 eV, 0.46 at 7.0 eV and 3.8 at 8.9 eV.", "The remaining notes are on the crystal's structure and ground state.", "Its volume ends 7% smaller than in the measured structure from which it began. The calculation leaves out thermal and zero-point expansion."]}, "run_times": {"this_property": ["HSE06 single point with band energies (68 atoms, 12 k-points, bands at 9 k-points): 29 s on 32 vCPUs (Intel Xeon).", "r²SCAN+rVV10 single point with independent-particle optics (68 atoms, 30 k-points, 257 bands, k·p interpolation between the k-points): 65 s on 16 vCPUs (Intel Xeon).", "r²SCAN+rVV10 single point with independent-particle optics (68 atoms, 30 k-points, 1 k-point for the optics, 100 empty bands): 27 s on 16 vCPUs (AMD EPYC).", "Together these used 40 vCPU-minutes."]}}